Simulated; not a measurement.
{"material": "amorphous SiO₂/largely crystalline HfO₂ with an oxide layer of 50% Ba and 50% Bi", "family": "dipole layers between amorphous silica and largely crystalline hafnia", "design": {"dopant": "Ba", "codopant": "Bi", "share": 50}, "added_cations_1e14_per_cm2": {"Ba": 3.63, "Bi": 3.63}, "method": "Learned potentials made this structure. NEP89 quenched the two films, and PET-MAD relaxed them, and then, with every mass set to 25 u, melted the middle of the stack at 5000 K, held it at 3200 K for 4.5 ps, cooled it to 1400 K in 9 ps and then to 100 K, and relaxed it. r²SCAN at 500 eV (PAW, Γ point, dipole correction) then relaxed it for up to 12 steps, towards 0.12 eV/Å. Atoms tagged 0 stayed where the potentials put them, and those tagged 2 moved as one body. The undoped stacks' and crystalline oxides' values were calculated beforehand in the DFT code, with the same PAW files. A threshold shift is the vacuum step of a blank, which is the same stack with a layer of HfO₂, less this stack's.", "check_against_measurements": "This method missed its check: for six elements, differences between mean shifts were 0.32 V off, where 0.25 was allowed and predicting no change gives 0.44. That supports a large change's direction, and not its size. The other quantities are unchecked. No measured shift was compared for Ba. No measured shift was compared for Bi.", "limits": "There is no silicon channel, gate metal or fixed charge, and the layer was put at the interface by hand. The potentials have no explicit long-range electrostatics. PET-MAD's energies favour large dipoles more than r²SCAN's do, so it probably exaggerates differences between layers. The slab's free faces can set its gap. The melt's height is fixed by an assumed volume for each oxide, which the added thickness mostly repeats.", "note": "This is one small glass. Its step scatters from glass to glass by 0.6 to 1.2 V, depending on the layer, so only the mean of many is a prediction. A state's shares are as the DFT code divides it among the atoms, and another division would give other shares.", "zero_of_the_shifts": "The blank only adds HfO₂ to HfO₂, which should shift nothing, yet its vacuum step lies 0.26 ± 0.05 V from that of the stack with no layer, for an unknown cause. So the zero of these shifts is unsure by about that much, and those from the blank were mostly more negative than the measured ones.", "threshold_shift_of_all_cells_V": {"mean": -1.156, "standard_error": 0.077, "cells": 127, "mean_from_the_stack_with_no_layer": -0.893}, "r2SCAN": {"vacuum_step_hafnia_less_silica_eV": 0.061, "slab_gap_eV": 3.88, "highest_filled_state_shares": {"Si": 0.0, "O": 0.95, "Hf": 0.05, "Ba": 0.0, "Bi": 0.0}, "lowest_empty_state_shares": {"Si": 0.03, "O": 0.51, "Hf": 0.1, "Ba": 0.06, "Bi": 0.29}, "threshold_shift_V": -1.839, "largest_force_left_eV_per_angstrom": 0.081, "dopants": {"Ba": {"effective_coordination_number": 5.7, "oxygen_bond_angstrom": 2.765, "share_of_its_oxygens_on_Si": 0.38, "share_of_its_oxygens_on_Hf": 0.67}, "Bi": {"effective_coordination_number": 3.4, "oxygen_bond_angstrom": 2.177, "share_of_its_oxygens_on_Si": 0.4, "share_of_its_oxygens_on_Hf": 0.67}}, "Si_O_Si_bridges": 43, "oxygens_on_one_Si": 10, "O_O_bonds": 0}, "structure_from_the_learned_potentials": {"cell_angstrom": [10.5, 10.5, 30.0], "elements": "Si O O Si O O O O O O O O O O Si O O O O Si O Si O Si O O O Si O O Si O Si Si O O O O O Si O O Si Si Si Si Si O O O O O O Si Si O O O Si Si Si Si O O O O O O Si Si O O O O O Hf O O Hf Hf O O O Hf Hf O Hf O Hf O O Hf O O O O O O O O O O Hf Hf O Hf O Hf Hf Hf O O Hf O O O O O O O O Hf O O O O O O Hf O O Hf O Hf Hf O Hf O Hf Hf Hf O O O O Ba O Ba O Bi O O O Ba O O Bi Ba Bi O O Bi", "tags": "011000001100101101111111010100100110011011101011111001101100001100000110122221121212221222111222221221211121111121112211121121211222111122212122111111111111111111", "positions_angstrom": [[5.218, 5.362, 8.245], [0.608, 5.927, 11.894], [8.384, 3.744, 9.572], [4.324, 3.213, 6.356], [1.137, 1.319, 6.172], [6.629, 0.207, 6.375], [0.399, 10.289, 8.326], [4.559, 6.758, 7.686], [9.096, 6.242, 10.209], [1.443, 2.28, 10.904], [2.836, 3.386, 5.715], [2.194, 7.564, 6.902], [0.613, 8.05, 10.29], [7.838, 1.337, 8.492], [2.443, 2.426, 9.542], [2.923, 3.905, 15.049], [4.456, 1.588, 6.485], [9.111, 9.559, 10.04], [2.782, 0.298, 12.292], [9.566, 3.619, 13.887], [5.383, 5.238, 9.856], [4.005, 10.182, 9.51], [2.93, 0.879, 9.438], [5.145, 3.801, 10.712], [0.028, 6.51, 5.754], [0.182, 0.222, 11.883], [10.154, 7.907, 7.907], [10.169, 7.029, 11.211], [5.563, 3.87, 5.48], [4.366, 4.037, 7.779], [0.739, 4.302, 11.584], [4.326, 9.26, 6.534], [7.028, 4.199, 6.182], [9.483, 4.889, 9.361], [8.213, 10.069, 12.581], [3.38, 8.829, 8.898], [7.637, 2.713, 6.39], [4.584, 9.675, 10.945], [5.506, 4.05, 12.252], [1.472, 2.885, 6.451], [3.642, 3.322, 10.205], [3.447, 8.426, 13.159], [4.045, 9.822, 12.513], [0.607, 7.782, 6.584], [1.948, 4.689, 14.044], [0.201, 0.11, 6.705], [9.131, 0.072, 11.356], [5.168, 6.411, 13.657], [10.016, 3.491, 12.314], [8.48, 1.508, 10.945], [5.414, 10.096, 13.284], [1.792, 2.91, 8.042], [9.182, 0.542, 6.394], [3.843, 7.174, 14.179], [7.697, 2.305, 9.776], [9.522, 5.233, 7.804], [6.149, 2.618, 10.142], [0.421, 4.376, 9.96], [10.381, 8.952, 9.14], [7.81, 1.194, 6.89], [5.103, 0.162, 6.927], [3.623, 8.076, 7.473], [9.361, 7.748, 12.366], [0.353, 4.504, 14.524], [5.194, 0.178, 8.534], [0.514, 9.245, 5.87], [6.644, 5.122, 7.477], [0.252, 3.848, 5.978], [9.777, 5.136, 6.216], [1.443, 1.239, 12.244], [2.096, 4.16, 12.505], [8.309, 4.967, 5.494], [3.234, 1.578, 19.923], [5.277, 8.631, 22.695], [5.278, 5.912, 22.51], [1.78, 7.166, 24.092], [1.779, 5.913, 22.51], [7.027, 4.757, 20.849], [10.304, 8.789, 17.817], [5.275, 1.911, 24.084], [5.604, 2.364, 19.955], [3.525, 0.618, 24.448], [1.83, 4.088, 18.782], [7.026, 9.748, 22.981], [0.027, 4.504, 22.998], [1.774, 3.386, 22.702], [3.678, 3.394, 19.271], [7.024, 3.058, 24.518], [8.774, 1.911, 24.086], [8.777, 3.389, 22.705], [7.233, 2.336, 17.441], [5.441, 1.47, 16.65], [6.764, 5.629, 15.934], [7.026, 8.312, 24.514], [1.77, 0.662, 22.497], [8.781, 5.917, 22.517], [8.774, 0.664, 22.498], [1.779, 8.633, 22.694], [0.409, 1.716, 20.081], [0.025, 3.057, 24.52], [5.275, 0.66, 22.496], [8.544, 2.462, 19.961], [3.527, 4.501, 22.991], [1.765, 0.238, 20.299], [9.799, 7.526, 19.431], [6.218, 4.616, 14.23], [3.528, 8.314, 24.513], [7.037, 3.456, 19.101], [8.66, 6.18, 20.33], [10.466, 3.429, 19.242], [8.627, 4.911, 18.637], [10.053, 2.641, 17.422], [5.278, 7.164, 24.093], [3.692, 4.75, 20.843], [5.366, 4.672, 18.763], [5.365, 0.114, 18.226], [7.024, 0.616, 24.453], [3.53, 5.869, 24.465], [1.407, 9.602, 18.745], [7.032, 10.239, 20.755], [3.553, 9.728, 20.862], [3.528, 9.749, 22.977], [6.916, 7.158, 19.846], [9.141, 2.279, 14.708], [7.028, 5.87, 24.471], [10.224, 10.168, 16.187], [8.778, 8.635, 22.703], [10.46, 9.837, 20.943], [8.898, 0.535, 20.328], [5.277, 3.385, 22.699], [0.035, 5.87, 24.474], [1.774, 1.911, 24.085], [8.911, 10.394, 18.389], [5.144, 0.443, 20.203], [5.315, 6.003, 20.268], [10.294, 4.845, 20.763], [0.029, 9.751, 22.979], [0.022, 0.616, 24.454], [8.78, 7.168, 24.099], [8.948, 1.213, 16.632], [7.027, 4.503, 22.996], [4.027, 7.642, 15.729], [3.525, 3.058, 24.514], [0.032, 8.314, 24.513], [8.196, 4.542, 13.851], [1.729, 7.042, 20.279], [1.203, 7.382, 17.124], [0.385, 8.85, 14.15], [5.889, 2.86, 14.995], [2.314, 1.996, 15.83], [3.96, 0.808, 15.444], [4.069, 7.041, 18.923], [2.437, 6.27, 14.182], [6.299, 8.283, 17.43], [7.128, 0.401, 15.63], [8.84, 7.65, 16.743], [6.91, 1.152, 13.662], [6.876, 7.864, 11.943], [8.795, 5.588, 16.493], [1.306, 1.765, 13.733], [4.027, 2.7, 17.384], [3.0, 6.312, 17.127]]}, "structure_after_r2SCAN": {"cell_angstrom": [10.5, 10.5, 30.0], "elements": "Si O O Si O O O O O O O O O O Si O O O O Si O Si O Si O O O Si O O Si O Si Si O O O O O Si O O Si Si Si Si Si O O O O O O Si Si O O O Si Si Si Si O O O O O O Si Si O O O O O Hf O O Hf Hf O O O Hf Hf O Hf O Hf O O Hf O O O O O O O O O O Hf Hf O Hf O Hf Hf Hf O O Hf O O O O O O O O Hf O O O O O O Hf O O Hf O Hf Hf O Hf O Hf Hf Hf O O O O Ba O Ba O Bi O O O Ba O O Bi Ba Bi O O Bi", "tags": "011000001100101101111111010100100110011011101011111001101100001100000110122221121212221222111222221221211121111121112211121121211222111122212122111111111111111111", "positions_angstrom": [[5.218, 5.362, 8.245], [0.526, 5.997, 11.85], [8.319, 3.791, 9.542], [4.324, 3.213, 6.356], [1.137, 1.319, 6.172], [6.629, 0.207, 6.375], [0.399, 10.289, 8.326], [4.559, 6.758, 7.686], [9.034, 6.302, 10.176], [1.332, 2.277, 10.815], [2.836, 3.386, 5.715], [2.194, 7.564, 6.902], [0.592, 8.082, 10.301], [7.838, 1.337, 8.492], [2.388, 2.413, 9.53], [2.597, 4.035, 14.988], [4.456, 1.588, 6.485], [9.061, 9.555, 9.986], [2.726, 0.476, 12.225], [9.284, 3.848, 13.665], [5.349, 5.246, 9.842], [3.977, 10.208, 9.487], [2.888, 0.878, 9.37], [5.08, 3.795, 10.646], [0.028, 6.51, 5.754], [0.109, 0.202, 11.791], [10.154, 7.907, 7.907], [10.084, 7.102, 11.2], [5.563, 3.87, 5.48], [4.366, 4.037, 7.779], [0.62, 4.392, 11.509], [4.326, 9.26, 6.534], [7.028, 4.199, 6.182], [9.424, 4.936, 9.356], [8.07, 10.146, 12.508], [3.38, 8.829, 8.898], [7.637, 2.713, 6.39], [4.541, 9.78, 10.938], [5.392, 4.065, 12.174], [1.472, 2.885, 6.451], [3.584, 3.309, 10.177], [3.19, 8.526, 12.964], [3.904, 9.913, 12.469], [0.607, 7.782, 6.584], [1.695, 4.81, 13.936], [0.201, 0.11, 6.705], [9.047, 0.082, 11.301], [4.877, 6.502, 13.454], [9.819, 3.629, 12.134], [8.454, 1.544, 10.903], [5.24, 10.105, 13.321], [1.792, 2.91, 8.042], [9.182, 0.542, 6.394], [3.573, 7.287, 13.982], [7.666, 2.337, 9.748], [9.522, 5.233, 7.804], [6.106, 2.627, 10.088], [0.387, 4.448, 9.889], [10.381, 8.952, 9.14], [7.81, 1.194, 6.89], [5.103, 0.162, 6.927], [3.623, 8.076, 7.473], [9.272, 7.83, 12.339], [0.084, 4.656, 14.341], [5.194, 0.178, 8.534], [0.514, 9.245, 5.87], [6.644, 5.122, 7.477], [0.252, 3.848, 5.978], [9.777, 5.136, 6.216], [1.309, 1.283, 12.172], [1.943, 4.183, 12.437], [8.309, 4.967, 5.494], [2.806, 2.083, 19.699], [4.809, 9.163, 22.373], [4.81, 6.444, 22.188], [1.313, 7.698, 23.77], [1.312, 6.445, 22.188], [6.575, 5.257, 20.513], [9.897, 9.287, 17.572], [4.807, 2.443, 23.762], [5.189, 2.84, 19.632], [3.058, 1.15, 24.126], [1.415, 4.558, 18.441], [6.558, 10.28, 22.658], [-0.44, 5.036, 22.676], [1.307, 3.918, 22.38], [3.261, 3.861, 18.98], [6.556, 3.59, 24.196], [8.306, 2.443, 23.764], [8.309, 3.921, 22.383], [6.84, 2.738, 17.185], [5.081, 1.797, 16.434], [6.554, 5.909, 15.69], [6.558, 8.844, 24.192], [1.303, 1.194, 22.175], [8.313, 6.449, 22.194], [8.306, 1.196, 22.175], [1.311, 9.165, 22.372], [-0.029, 2.219, 19.737], [-0.443, 3.589, 24.197], [4.808, 1.192, 22.174], [8.115, 2.985, 19.654], [3.059, 5.033, 22.668], [1.318, 0.75, 20.003], [9.38, 7.984, 19.12], [6.006, 4.802, 14.058], [3.061, 8.846, 24.191], [6.598, 3.944, 18.769], [8.214, 6.662, 20.024], [10.035, 3.934, 18.925], [8.217, 5.401, 18.31], [9.632, 3.146, 17.098], [4.81, 7.696, 23.771], [3.246, 5.256, 20.515], [4.914, 5.157, 18.429], [4.993, 0.474, 18.0], [6.556, 1.148, 24.131], [3.062, 6.401, 24.143], [1.01, 10.089, 18.446], [6.591, 10.745, 20.469], [3.089, 10.213, 20.548], [3.06, 10.281, 22.654], [6.479, 7.639, 19.503], [8.767, 2.511, 14.428], [6.56, 6.402, 24.148], [9.905, 10.637, 15.964], [8.31, 9.167, 22.38], [10.002, 10.351, 20.617], [8.442, 1.061, 20.043], [4.81, 3.917, 22.377], [-0.433, 6.402, 24.152], [1.306, 2.443, 23.763], [8.498, 10.845, 18.122], [4.701, 0.925, 19.932], [4.877, 6.491, 19.951], [9.856, 5.352, 20.44], [-0.439, 10.283, 22.656], [-0.446, 1.148, 24.132], [8.312, 7.7, 23.777], [8.574, 1.631, 16.405], [6.559, 5.035, 22.674], [3.762, 7.839, 15.495], [3.057, 3.59, 24.192], [-0.436, 8.846, 24.19], [7.97, 4.831, 13.579], [1.316, 7.6, 20.009], [0.824, 7.896, 16.745], [0.2, 9.04, 14.177], [5.629, 3.048, 14.756], [1.952, 2.138, 15.732], [3.631, 1.012, 15.278], [3.609, 7.522, 18.632], [2.178, 6.391, 14.03], [5.93, 8.707, 17.084], [6.823, 0.666, 15.479], [8.505, 8.128, 16.376], [6.67, 1.291, 13.486], [6.772, 7.957, 11.954], [8.569, 6.053, 16.217], [1.039, 1.805, 13.64], [3.666, 3.0, 17.168], [2.554, 6.7, 16.915]]}, "run_times": ["melt and quench of 2 cells with the learned potential PET-MAD, 64 runs (162 atoms): 2,281 to 5,493 s each on 4 vCPUs (AMD EPYC, Intel Xeon).", "r²SCAN relaxation, 128 runs (162 atoms): 98 to 1,058 s each on 16 vCPUs (AMD EPYC, Intel Xeon).", "HSE06 single point, 4 runs (162 atoms): 398 to 1,083 s each on 16 vCPUs (AMD EPYC, Intel Xeon)."]}